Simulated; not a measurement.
{"formula": "CaWO4", "space_group": "I4_1/a", "property": "the optical frequencies, with the atoms that move in each", "method": {"name": "lattice dynamics at Γ, starting from the crystal as relaxed in BEEF-vdW", "program": "VASP 6.6.1", "run_in": "BEEF-vdW", "as_run": ["VASP calculated the vibrations at Γ from displacements in BEEF-vdW, for the relaxed crystal."], "in_general": "The harmonic frequencies at the zone centre of the primitive cell are calculated in the ground state's own method and magnetic order, for a metal or an insulator. They leave out the longitudinal shift, anharmonicity and the rest of the zone, so they can't show that a crystal is stable. Against 15 or more crystals' measurements, r²SCAN's and HSE06's highest frequency was typically 2 or 3% off, more if soft. Our DFT code gives the force constants, or VASP the forces on displaced atoms, from which our own scripts take them. The scripts impose the crystal's symmetry and the acoustic sum rule, and find the modes."}, "notes": ["VASP calculated the vibrations at Γ from displacements in BEEF-vdW, for the relaxed crystal."], "structure": {"origin_choice": 2, "cell": {"a": 5.331, "c": 11.627}, "sites": [["Ca", "4a", 0, 0.25, 0.125], ["W", "4b", 0, 0.25, 0.625], ["O", "16f", 0.1467, 0.0074, 0.7093]], "relaxed_in": "BEEF-vdW", "starting_structure": "a measured one from the Crystallography Open Database"}, "values": {"lowest_optical_vibration_at_Γ_in_cm⁻¹": 87, "highest_vibration_at_Γ_without_the_longitudinal_shift_in_cm⁻¹": 890}, "notes_on_the_results": {"notes": ["Optical vibrations at Γ in cm⁻¹, each with the element that has the largest share of its kinetic energy: 87 (84% W), 110 (×2, 79% W), 142 (×2, 90% O), 154 (78% Ca), 166 (×2, 97% Ca), 171 (×2, 81% Ca), 188 (96% Ca), 195 (100% O), 232 (85% O), 245 (×2, 96% O), 264 (100% O), 285 (×2, 89% O), 312 (98% O), 316 (100% O), 381 (97% O), 382 (×2, 96% O), 411 (100% O), 412 (98% O), 759 (90% O), 767 (×2, 87% O), 770 (×2, 88% O), 812 (87% O), 889 (100% O), 890 (100% O). In a polar crystal these are the transverse frequencies.", "Each element's frequency in cm⁻¹, if one of its atoms moved in every primitive cell, all in step, with the other atoms held, as a root mean square over sites and directions: Ca 169, W 289 and O 507. The root mean square of all the frequencies at Γ, with the three acoustic ones as zero, is 436 cm⁻¹."]}, "run_times": {"this_calculation": ["VASP, BEEF-vdW forces in one displaced cell for Γ phonons, 10 runs (12 atoms, 75 k-points): 2.0 to 14 min each on 16 vCPUs, summing to 57 min."]}}